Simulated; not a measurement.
{"formula": "ScVAl", "space_group": "Imma", "property": "orbital make-up of the electronic states", "method": {"name": "r²SCAN, with Löwdin's projections of the states", "program": "our DFT code", "known_error": "In our tests on 61 crystals, our DFT code and VASP agreed within 0.05 eV on a centre and 1 point on a share nine times in ten, but another choice of orbitals often changes a share by 10 to 60% of itself, and typically moves a centre by 0.1 eV, or by 0.3 for an early metal's d and 0.7 for a metal's p."}, "notes": ["Our DFT code projects the states on free atoms' orbitals, made orthogonal by Löwdin's method, and our own script averages over energy, so counts and shares are approximate.", "A shell's centre is the mean energy of the middle 80% of its filled states, over all its element's atoms, and its marks are the means around their 10% and 90% points. Its count includes its share of the bonds, so a formally empty shell has one too.", "Energies are from the Fermi level, and states are counted down to −17 eV. A shell may have gaps between its marks, so its centre is a mean and needn't be a level. Weight in a distant band can pull a mark far out, and the centre too.", "Densities of states are of both spins, and are converged to about 5%, except beside narrow peaks and in dips. Those at the Fermi level are averaged over about 0.1 eV, so beside a steep edge they take in its tail.", "The rest of the states lies in shells that aren't named, such as most elements' outer s, or in no orbital, as between the atoms. Most metals' empty p shells aren't projected on, so their neighbours' counts and shares take in part of that weight.", "The d shell of Sc is wide enough to take in part of the neighbours' states, so its weight in the filled states and at the Fermi level can be too high.", "The remaining notes are on the crystal's structure and ground state.", "r²SCAN's large moments on V made several metals' volumes over 5% too large in our tests."], "caution": "The crystal's structure or ground state is in some doubt; see the notes after the results.", "values": {"filled_shells": {"Sc 3d": {"electrons_per_atom": 1.8, "centre_eV": -1.36, "lower_mark_eV": -3.8, "upper_mark_eV": -0.3}, "V 3d": {"electrons_per_atom": 4.0, "centre_eV": -1.19, "lower_mark_eV": -2.6, "upper_mark_eV": -0.4}, "Al 3p": {"electrons_per_atom": 2.7, "centre_eV": -2.45, "lower_mark_eV": -5.3, "upper_mark_eV": -0.7}}, "states_at_the_fermi_level_per_eV_per_atom": 0.76, "mean_states_per_eV_per_atom_in_ranges_from_the_fermi_level": {"−1.5 to 0 eV": 1.15, "−0.3 to 0 eV": 0.65, "0 to 0.3 eV": 0.65, "0 to 1.5 eV": 0.86}, "shares_at_the_fermi_level_percent": {"Sc 3d": 40, "V 3d": 34, "Al 3p": 11, "the rest": 15}, "states_at_the_fermi_level_per_eV_per_atom_of_its_element": {"Sc 3d": 0.9, "V 3d": 0.78, "Al 3p": 0.25}}, "structure": {"cell": {"a": 5.2, "b": 5.421, "c": 7.726}, "sites": [["Sc", "4e", 0, 0.25, 0.617], ["V", "4c", 0.25, 0.25, 0.25], ["Al", "4a", 0, 0, 0]], "relaxed_in": "r²SCAN", "starting_structure": "a calculated one from the Alexandria database"}, "ground_state": {"method": "r²SCAN", "program": "our DFT code", "energy_above_hull_meV_per_atom": 20, "magnetic_order": "antiferromagnetic"}, "notes_on_the_results": {"notes": ["Within 1.5 eV of the Fermi level the density of states, per eV and atom and averaged over about 0.1 eV, is highest (1.63) at −1.05 eV. It stays above half of that from −1.68 to −0.38 eV, which reaches beyond those 1.5 eV. Within 1.5 eV of the Fermi level it is lowest (0.49) at +0.30 eV.", "The remaining notes are on the crystal's structure and ground state.", "Only some starts reach its moments, and DFT often gives such a metal moments that the real one lacks, so this one's may not be real."]}, "run_times": {"this_property": ["Our DFT code, r²SCAN single point with density of states (12 atoms, 245 k-points, 1,404-point k-mesh for the density of states, spin-polarised): 28 s on 16 vCPUs (AMD EPYC)."]}}